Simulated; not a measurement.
{"formula": "MgGeF6", "space_group": "P312", "property": "effective masses", "method": {"name": "r²SCAN without spin–orbit coupling or phonons, as the bare bands' conductivity masses, averaged over each edge's carriers at 300 K", "program": "The DFT code and BoltzTraP2 26.3.1", "known_error": "We have no test on bands as narrow as its holes', whose masses depend strongly on the functional, and whose real carriers often hop as small polarons, while in our tests the electrons' masses of 12 semiconductors were 8% off HSE06's."}, "notes": ["A carrier's mass is the harmonic mean over directions.", "The distance to the next band is the least at one k-point, among the states within 0.1 eV of the edge.", "Coordinates of k are in the reciprocal axes of the conventional cell.", "The remaining notes are on the crystal's structure and ground state.", "The gap of a halide in r²SCAN is typically 25 to 35% too narrow, by our tests."], "caution": "The crystal's structure or ground state is in some doubt; see the notes after the results.", "values": {"electron_mass_mₑ": 0.63, "electron_masses_by_direction_mₑ": {"in the ab plane": 0.65, "along c": 0.6}, "electron_density_of_states_mass_mₑ": 0.62, "effective_density_of_conduction_states_at_300_K_per_cm3": 1.2e+19, "conduction_bottom_at": "Γ", "distance_to_the_next_conduction_band_eV": "over 5", "hole_mass_mₑ": 13, "hole_masses_by_direction_mₑ": {"in the ab plane": 13, "along c": 13}, "hole_density_of_states_mass_mₑ": 29, "effective_density_of_valence_states_at_300_K_per_cm3": 4e+21, "valence_top_at": "near k = (0.33, 0.33, 0.02)", "distance_to_the_next_valence_band_eV": 0.0}, "structure": {"cell": {"a": 4.762, "c": 4.491}, "sites": [["Mg", "1a", 0, 0, 0], ["Ge", "1d", "1/3", "2/3", 0.5], ["F", "6l", 0.0328, 0.3533, 0.2654]], "relaxed_in": "r²SCAN", "starting_structure": "a calculated one from the Alexandria database"}, "ground_state": {"method": "r²SCAN", "program": "dft", "energy_above_hull_meV_per_atom": 23, "magnetic_order": "none"}, "notes_on_the_results": {"notes": ["Electrons, whose edge lies at Γ: 0.65 mₑ in the ab plane and 0.60 along c, with a harmonic mean of 0.63. Their density-of-states mass, with all bands and valleys, is 0.62 mₑ. At the edge's own wavevector, the next band lies 5.85 eV higher. Among the states within 0.1 eV of the edge, that vertical distance falls to about 5.61 eV.", "The remaining notes are on the crystal's structure and ground state.", "The crystal lies 23 meV per atom above another structure of this formula, one built by analogy with a form of MgSnF₆, in space group R-3."]}, "run_times": {"this_property": ["r²SCAN single point with band energies, 6 runs (8 atoms, 5×5×5 k-mesh): from 6 s (bands at 53 k-points) to 26 s (bands at 320 k-points) on 4 vCPUs (Intel Xeon), summing to 76 s.", "BoltzTraP2, band interpolation and Boltzmann transport (8 atoms, 6 bands, 389 irreducible k-points): 12 s on 4 vCPUs (AMD EPYC).", "Together these used 5.9 vCPU-minutes."]}}